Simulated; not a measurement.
{"formula": "Cu2NiSn", "space_group": "Fm-3m", "property": "relaxed structure and ground state", "method": {"name": "OFR2", "program": "VASP 6.6.1", "in_general": "The crystal is relaxed with density functional theory in VASP, a plane-wave PAW code, using OFR2, a meta-GGA functional that takes the density's Laplacian in place of the orbitals' kinetic energy, with spin. DFT starts from a learned potential's guess (PET-MAD or PET-OMat) where that lies near the starting structure, and from the starting structure too where the guess goes far. A few collinear magnetic orders are tried wherever a moment survives, and the relaxation keeps the starting symmetry unless such an order lowers it. All this is at 0 K, for perfectly ordered crystals, without zero-point energy, spin–orbit coupling, a Hubbard U or long-range dispersion forces. VASP gives the energies, forces and stresses, and our own optimiser moves the atoms and the cell, with the stress corrected for the finite cutoff. In our tests 14 of 17 magnets with up to four atoms gave a result, for 4 to 38 core-hours each, and most larger ones hadn't after three hours on 16 CPUs. Its stress missed its energy's slope by enough to move the volumes of elemental H, Mn and Fe by 4 to 5%, and its forces on Zr were noisy by up to 0.08 eV/Å. Two elements that it doesn't take here converged in it to energies that seem too low by over 0.1 eV per atom, and a compound could do the same.", "caveats": ["In our tests this functional took one or more elements, which it isn't run on, to energies that seem too low by over 0.1 eV per atom. A compound could do the same."]}, "structure": {"cell": {"a": 5.971}, "sites": [["Cu", "8c", 0.25, 0.25, 0.25], ["Ni", "4a", 0, 0, 0], ["Sn", "4b", 0.5, 0.5, 0.5]], "relaxed_in": "OFR2", "starting_structure": "a calculated one from the Materials Project", "before_relaxation": {"space_group": "Fm-3m", "cell": {"a": 6.051}, "sites": [["Cu", "8c", 0.25, 0.25, 0.25], ["Ni", "4a", 0, 0, 0], ["Sn", "4b", 0.5, 0.5, 0.5]]}}, "values": {"volume_Å3_per_atom": 13.31, "density_g_per_cm3": 9.5, "formation_energy_eV_per_atom": 0.064, "band_gap_eV": 0.0, "magnetic_order": "none"}, "notes_on_the_results": {"notes": ["Relaxed Cu₂NiSn: space group Fm-3m, 4 atoms in the primitive cell, 13.31 Å³ per atom, 9.50 g/cm³", "Neighbours: Cu has 4 Sn at 2.59 Å, 4 Ni at 2.59 Å and 6 Cu at 2.99 Å. Ni has 8 Cu at 2.59 Å and 6 Sn at 2.99 Å. Sn has 8 Cu at 2.59 Å and 6 Ni at 2.99 Å.", "Formation energy: 0.064 eV per atom, from fcc Cu (space group Fm-3m), ferromagnetic fcc Ni (space group Fm-3m) and grey Sn (space group Fd-3m).", "Magnetism: no moments. No lower state came from starting with parallel or opposed spins.", "Band gap (OFR2): none, so it is a metal. The density of states at the Fermi level, averaged over about 0.1 eV, is 0.41 per eV per atom."]}, "run_times": {"this_calculation": ["The learned potential PET-OMat, first guess at the structure, which DFT may not use (4 atoms): 7 s on 4 vCPUs (Intel Xeon).", "VASP, OFR2 single point, 8 runs (light settings): from 37 s (4 atoms, 8×8×8 k-mesh) to 5.1 min (8 atoms, 256 k-points, spin-polarised) on 4 vCPUs, summing to 17 min.", "The learned potential PET-OMat, finite-difference Hessian to precondition DFT's relaxation, 2 runs (4 atoms): 7 to 9 s each on 4 vCPUs.", "VASP, OFR2 relaxation (4 atoms, 7×7×7 k-mesh, 4 steps): 2.2 min on 4 vCPUs (AMD EPYC).", "VASP, OFR2 relaxation (4 atoms, 13×13×13 k-mesh, 3 steps): 2.8 min on 16 vCPUs (AMD EPYC).", "VASP, OFR2 single point with band energies (4 atoms, 9×9×9 k-mesh, bands at 83 k-points): 96 s on 4 vCPUs (Intel Xeon).", "Together these used 2.1 vCPU-hours."]}}